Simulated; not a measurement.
{"formula": "SrSnF6", "space_group": "Fm-3m", "property": "point defect", "of": {"defect": "Al on Sn's site"}, "method": {"name": "r²SCAN supercell at one k-point, searched from several starting structures in PBEsol, relaxed in VASP, given its energies by single points in our DFT code, corrected for its size, and set against HSE06's band edges", "program": "VASP 6.6.1 for the supercells' structures, with our DFT code for their energies, our DFT code for the band edges and the permittivity, and pydefect 0.10.1 for the correction", "known_error": "Twenty-four acceptors' levels were 0.26 eV from measured ones on average, and mostly too deep, and localised holes were up to 0.8 eV too deep; formation energies were 0.5 eV off for Schottky and Frenkel pairs, nearly all in halides, and a like calculation of neutral oxygen vacancies was 0.8 eV off. All those tests but the oxygen vacancies' had VASP's energies for the supercells, and not our DFT code's. The cells weren't relaxed again in our DFT code, which would usually change the energies only slightly. A capture's relaxation and emission peak are more sensitive to that."}, "notes": ["Charges from +1 to −1 were calculated, in a supercell of 48 atoms whose images lie 10.7 Å apart. There, at one mean-value k-point, away from Γ, VASP relaxed twelve defect structures with PBEsol, and then, with r²SCAN, the best at each charge that the defect held. A relaxation stops, often at its first step in the second functional, once it is predicted to gain under 4 meV more in the first or 8 meV in the second, and that gain is counted. One that runs out of steps may have up to 50 meV left. The size correction (after Kumagai and Oba) uses a static permittivity of 4.3.", "The remaining notes are on the crystal's structure and ground state.", "The gap of a halide in r²SCAN is typically 25 to 35% too narrow, by our tests."], "caution": "Some of these results are doubtful; see the notes after them.", "structure": {"cell": {"a": 8.756}, "sites": [["Sr", "4a", 0, 0, 0], ["Sn", "4b", 0.5, 0.5, 0.5], ["F", "24e", 0.275, 0, 0]], "relaxed_in": "r²SCAN", "starting_structure": "a calculated one, made by putting other elements into a structure from the Materials Project or the Crystallography Open Database and relaxing it with the learned potential PET-OMat"}, "values": {"host_band_gap_eV": 8.1, "stable_charges": [0, -1], "further_charges_may_be_stable": true, "transition_levels": [{"charges": "0/-1", "above_valence_band_eV": 4.08, "below_conduction_band_eV": 4.01, "kind": "hole localised at the defect"}], "formation_energy_with_fermi_level_at_valence_band_top_eV": {"+1": 1.27, "0": 0.93, "-1": 5.01}, "formation_energy_with_fermi_level_in_mid_gap_eV": 0.93, "growth_for_these_energies": {"favours_the_defect": "most", "chemical_potentials_from_elements_at_0_K_eV": {"Al": -12.21, "Sn": -9.28}, "in_equilibrium_with": ["F₂ gas at 1000 K and 1 bar", "solid SrAlF₅ from the Materials Project"]}, "unpaired_electrons": {"0": 1, "-1": 0}, "capture_of_a_carrier": {"charge_before": 0, "captures": "electron", "zero_phonon_line_eV": 4.01, "relaxation_energy_eV": 2.64, "mean_phonon_energy_meV": 57, "huang_rhys_factor": 46.2, "classical_barrier_to_nonradiative_capture_eV": 0.18, "emission_peak_if_radiative_eV": 1.38, "emission_width_at_300_K_eV": 1.02}}, "ground_state": {"method": "r²SCAN", "program": "our DFT code", "energy_above_hull_meV_per_atom": 16, "magnetic_order": "none"}, "notes_on_the_results": {"notes": ["Aligned by the mean electrostatic potential, HSE06's valence-band top lies 1.13 eV below r²SCAN's, and its conduction-band bottom 0.24 eV above r²SCAN's, whose gap is 6.72 eV with the supercell's settings. These values leave out spin–orbit coupling, which hardly changes the ground state's gap. Unless it is said below, a deep level stays put while those edges move, so its depth changes by that edge's shift.", "The formation energies and levels are from single points in our DFT code with r²SCAN, at the same k-point, on the structures that VASP relaxed: the perfect cell's and the defect's at charges of +1, 0 and −1, and also as the trapped hole distorts it. The elements' energies are our DFT code's too, as the chemical potentials are. The structures, the spins, the orbitals that decide which states count and the relaxation that follows a capture are VASP's. So are r²SCAN's own gap and band edges above, and the energy by which the perfect crystal traps a carrier, which therefore compares only roughly with the energies here.", "At the level (0/−1) the hole is localised on a pair of F that were 2.59 Å apart. Its energy is taken from the orbital that it empties, in the distorted cell with that orbital filled, since r²SCAN would spread it out, and moves with the valence-band top from r²SCAN to HSE06. It isn't known whether the defect can turn positive, since no starting structure put a second hole into the first one's distortion.", "At a charge of −1, it has 6 F at 1.83 Å, where Sn had 6 F at 1.97 Å. At a charge of 0 the defect has the localised hole. It is shared by two F, which close from 2.59 to 1.99 Å and hold 51% and 47% of its orbital.", "At a charge of +1 it or the atoms near it can rearrange, but the best such structure that was found misses being stable by 0.34 eV where it comes nearest: it has 4 F at 1.69 Å, where Sn had 6 F at 1.97 Å (of which 2 F are now 3.05 to 3.40 Å away), and lies 0.7 Å off the site, and one F atom has moved 2.0 Å off its site, and two F have formed a bond of 1.43 Å.", "At a charge of 0 the defect can capture an electron from the conduction-band bottom, which frees 4.01 eV. The atoms then move, by 4.1 amu^½ Å in mass-weighted distance, and give 2.64 eV to phonons, so the emission peaks at 1.38 eV. Of that relaxation, 0.67 eV is the correction for the cell's size, mostly for the ions' polarisation beyond it. The motion and its forces are only those within the cell. By the forces that set off that motion, the phonons' mean energy is 57 meV, and so the Huang–Rhys factor is 46. That makes the band 0.91 eV wide at half its height in the cold, and 1.02 eV at 300 K. The two states' parabolas cross 0.18 eV up, which is the classical barrier to capture without light. Any error in HSE06's gap passes into these energies. Stiff modes rule the phonons' mean energy, so the Huang–Rhys factor is a lower bound. The electron is taken from its band's edge, though by this method it first traps itself in this crystal, by 1.11 eV, which would lower the zero-phonon line by as much. In our tests in GaN, this method's emission peaks were 0.15 to 0.9 eV too low.", "By this method a hole also traps itself in the perfect crystal, by 1.79 eV, so no more than the rest of its depth binds it to the defect.", "F₂ is taken as no richer than at 1000 K and 1 bar, and all else is at 0 K. With the Fermi level less than 3.08 eV below the conduction-band bottom its energy is below zero, so it would form until it had pushed the Fermi level back.", "Only the nearest neighbours are listed, so longer bonds may be left out. HSE06 often makes so wide a gap too narrow, by a few tenths of an eV or, in the widest, by over 2 eV, so levels may lie further from one edge or both than is given, and one just inside the true gap may be missed. The edges' error also passes into the formation energies of charged states, and of those with a shallow or localised carrier.", "The remaining notes are on the crystal's structure and ground state.", "The crystal lies 16 meV per atom above another structure of this formula, one from our own calculations in space group P4_2/m."]}, "run_times": {"this_property": ["Our DFT code, HSE06 single point (8 atoms, 3×3×3 k-mesh): 7 s on 16 vCPUs (AMD EPYC).", "Our DFT code, r²SCAN single point with band energies (8 atoms, 5×5×5 k-mesh, bands at 4 k-points): 7 s on 4 vCPUs (AMD EPYC).", "Our DFT code, r²SCAN DFPT Γ-point phonons, permittivity and Born charges with their ground state (8 atoms, 4×4×4 k-mesh, further k-points of its own for the field's response): 36 s on 4 vCPUs (AMD EPYC).", "pydefect, finite-size charge corrections, 20 runs: 1 to 3 s each on 4 vCPUs (AMD EPYC), summing to 40 s.", "Our DFT code, r²SCAN single point, 5 runs (48 atoms, 1 k-point): from 26 s (charged cell) to 70 s (spin-polarised) on 4 vCPUs (Intel Xeon), summing to 3.1 min.", "Our DFT code, r²SCAN single point with band energies (8 atoms, 5×5×5 k-mesh, bands at 16 k-points): 10 s on 4 vCPUs (Intel Xeon).", "Its runs, timed or not, include those on the perfect crystal, and any on an element, but not those behind its hull of competing phases."]}}